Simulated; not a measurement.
{"material": "WC on c-BN(001)", "family": "contacts to nitride semiconductors", "design": {"semiconductor": "c-BN", "face": "(001)", "contact": "WC"}, "name": "WC on c-BN(001)", "semiconductor": "c-BN", "semiconductor_face": "(001)", "contact": "WC", "contact_structure": "WC type", "contact_space_group": "P-6m2", "spin": "none, so any magnetic order is left out", "terminating_element": null, "segregated_element": null, "method": "Periodic cells of alternating semiconductor and contact, each with two interfaces and its own orientation of the contact, which takes the strain. The learned potential PET-MAD chose each cell's endings and arrangement. Our DFT code then relaxed all but the semiconductor's middle in r²SCAN (PAW, 480 eV). A barrier joins r²SCAN's Fermi level to the bulk's HSE06 band edges through the electrostatic potential in that middle, with spin–orbit coupling in the valence edge. It and the interface energy are means of the cell's two interfaces. The interface energy is against the bulk semiconductor and the strained contact, whose strain energy is the learned potential's, at the chemical potentials given, which are in the middle of any range that is left free, and against the pure element for any added atoms. That with no reservoir has each cell at the potentials that favour it least, of those that the two crystals allow. A relaxation has settled once its forces are under 0.12 eV/Å and the next step promises under 0.03 eV, or once they are under 0.35 eV/Å and two steps have gained under 0.03 eV.", "check_against_measurements": {"summary": "This method failed its comparison with measurements on such contacts. Against published electron barriers of 13 contacts on GaN and AlN, it was 1.16 eV off (root mean square), though studies of n-type and p-type layers differ by more than that among themselves. Within one study, the difference between two contacts was 1.00 eV off, which is worse than the 0.42 eV of predicting none. AlGaN₂, BN, most compounds and interface energies are unchecked. That comparison came before the search was made to favour stoichiometric faces, and a rerun of most of its cases was still worse than predicting none. The calculated gaps of GaN and AlN are 3.15 and 5.61 eV, against a measured 3.43 (Liu et al., MRS Proceedings) and 6.02 (Physical Review B 82, 075208, 2010). So these values are this method's, and aren't known to be a real contact's.", "properties": {}}, "notes": ["every interface is clean and at 0 K; the search lets the outer 3 to 4 Å of each crystal mix, which for a reactive metal can take up most or all of the contact, as that may be only 11 Å thick", "the search is short and can miss the lowest arrangement, and the barriers have no image lowering or band bending", "the k-mesh is shifted to leave out the zone's centre, so states at a band's very edge aren't sampled; a negative barrier means that the Fermi level lies in the band, and its size is rough", "VASP supplied the band edges' small steps from the k-mesh to the true extrema, and the spin–orbit shift", "in choosing the cells, any more or less N than a stoichiometric face has was priced at whichever end of the semiconductor's range of chemical potentials favours it least"], "electron_barrier_eV": 1.9, "hole_barrier_eV": 3.88, "hse06_band_gap_eV": 5.78, "interface_energy_J_per_m2": 4.35, "interface_energy_with_no_reservoir_J_per_m2": 4.71, "values_are": "means over the cells", "cells_without_a_result": 0, "barrier_standard_error_eV": 0.61, "barrier_standard_error_is": "from the difference between a cell's two interfaces", "chemical_potentials_against_the_elements_eV": {"B": -1.32, "N": -1.32, "W": -0.23, "C": -0.23}, "cells": [{"contact_face": "(0001)", "contact_strains_percent": [1.3, 0.3], "area_angstrom2": 52.2, "formula": "C30B73N75W35", "electron_barrier_eV": 2.1, "hole_barrier_eV": 3.68, "interface_energy_J_per_m2": 4.15, "rough_electron_barriers_at_the_semiconductors_upper_and_lower_faces_from_the_field_in_its_middle_eV": [1.41, 2.78], "k_mesh": [6, 4, 1], "largest_force_eV_per_angstrom": 0.204, "relaxation_settled": true, "thickest_mixed_layer_angstrom": 0.3, "contact_atoms": 65, "contact_atoms_over_3.6_angstrom_from_the_semiconductors": 37, "structure_from_the_learned_potential": {"lattice_angstrom": [[-5.11, 0.0, 0.0], [-2.555, -10.22, 0.0], [1.305, 3.726, 30.739]], "species": ["W", "W", "W", "W", "W", "W", "W", "C", "C", "C", "C", "C", "C", "C", "W", "W", "W", "W", "W", "W", "W", "C", "N", "N", "B", "N", "N", "N", "B", "B", "B", "B", "B", "B", "B", "B", "N", "N", "N", "N", "N", "N", "N", "N", "B", "B", "B", "B", "B", "B", "B", "B", "N", "N", "N", "N", "N", "N", "N", "N", "B", "B", "B", "B", "B", "B", "B", "B", "N", "N", "N", "N", "N", "N", "N", "N", "B", "B", "B", "B", "B", "B", "B", "B", "N", "N", "N", "N", "N", "N", "N", "N", "B", "B", "B", "B", "B", "B", "B", "B", "N", "N", "N", "N", "N", "N", "N", "N", "B", "B", "B", "B", "B", "B", "B", "B", "N", "N", "N", "N", "N", "N", "N", "N", "B", "B", "B", "B", "B", "B", "B", "B", "N", "N", "N", "N", "N", "N", "N", "N", "B", "B", "B", "B", "B", "B", "B", "B", "N", "N", "N", "N", "N", "N", "N", "N", "B", "B", "B", "B", "B", "B", "B", "B", "N", "N", "C", "N", "N", "N", "N", "W", "W", "W", "W", "W", "W", "W", "C", "C", "C", "C", "C", "C", "C", "W", "W", "W", "W", "W", "W", "W", "C", "C", "C", "C", "C", "C", "C", "W", "W", "W", "W", "W", "W", "W", "C", "C", "C", "C", "C", "C", "C"], "cartesian_positions_angstrom": [[-2.999, -5.357, -12.526], [-5.54, -3.894, -12.526], [-5.559, -6.825, -12.502], [-2.985, -2.426, -12.501], [-0.433, -0.966, -12.485], [-3.008, -8.29, -12.483], [-5.562, -9.735, -12.46], [-1.263, -2.443, -11.134], [-6.415, -5.333, -11.116], [-3.86, -6.842, -11.094], [-3.848, -3.891, -11.096], [-6.437, -8.284, -11.033], [-3.836, -0.949, -11.029], [-3.876, -9.749, -11.017], [-3.027, -5.39, -9.751], [-2.993, -2.429, -9.7], [-5.583, -3.876, -9.718], [-5.6, -6.79, -9.682], [-0.458, -1.001, -9.667], [-2.989, -8.291, -9.636], [-5.589, -9.705, -9.51], [-1.301, -2.489, -8.333], [-6.321, -5.247, -8.232], [-6.396, -8.003, -8.212], [-3.882, -6.879, -8.219], [-3.809, -9.947, -8.206], [-3.891, -2.598, -8.004], [-3.78, -5.384, -7.86], [-2.583, -2.564, -7.259], [-5.153, -2.555, -7.267], [-5.052, -10.16, -7.239], [-2.516, -7.686, -7.225], [-5.185, -7.616, -7.201], [-5.108, -5.137, -7.173], [-2.707, -10.184, -7.183], [-2.494, -5.16, -7.148], [-2.556, -1.239, -6.374], [-5.14, -1.244, -6.359], [-5.105, -8.908, -6.333], [-2.519, -3.848, -6.323], [-2.559, -8.941, -6.328], [-5.134, -3.837, -6.318], [-2.48, -6.436, -6.258], [-5.167, -6.397, -6.247], [-3.838, -1.252, -5.451], [-3.826, -3.833, -5.429], [-1.296, -1.268, -5.426], [-1.274, -3.83, -5.402], [-6.388, -8.938, -5.402], [-3.844, -8.93, -5.395], [-3.826, -6.41, -5.387], [-6.382, -6.402, -5.33], [-3.828, -2.543, -4.538], [-6.392, -10.213, -4.53], [-3.842, -10.216, -4.522], [-1.281, -2.541, -4.525], [-3.831, -5.116, -4.522], [-3.824, -7.672, -4.502], [-6.38, -7.684, -4.481], [-1.28, -5.105, -4.486], [-5.116, -10.226, -3.608], [-5.102, -7.673, -3.592], [-5.109, -5.105, -3.604], [-2.558, -10.223, -3.612], [-2.552, -7.674, -3.592], [-2.556, -5.105, -3.602], [-2.55, -2.545, -3.615], [-5.112, -2.546, -3.62], [-5.11, -8.942, -2.71], [-5.11, -6.387, -2.71], [-5.11, -3.832, -2.71], [-2.555, -8.942, -2.71], [-2.555, -6.387, -2.71], [-2.555, -3.832, -2.71], [-2.555, -1.278, -2.71], [-5.11, -1.278, -2.71], [-1.278, -1.278, -1.807], [-3.832, -8.942, -1.807], [-3.832, -6.387, -1.807], [-3.832, -1.278, -1.807], [-6.387, -8.942, -1.807], [-6.387, -6.387, -1.807], [-1.278, -3.832, -1.807], [-3.832, -3.832, -1.807], [-1.278, 0.0, -0.903], [-3.832, -7.665, -0.903], [-3.832, -5.11, -0.903], [-3.832, 0.0, -0.903], [-6.387, -7.665, -0.903], [-6.387, -5.11, -0.903], [-1.278, -2.555, -0.903], [-3.832, -2.555, -0.903], [-5.11, -2.555, 0.0], [0.0, 0.0, 0.0], [-2.555, -7.665, 0.0], [-2.555, -2.555, 0.0], [-2.555, 0.0, 0.0], [-5.11, -7.665, 0.0], [-5.11, -5.11, 0.0], [-2.555, -5.11, 0.0], [-5.11, -1.278, 0.903], [-2.555, -8.942, 0.903], [-2.555, -6.387, 0.903], [-2.555, -1.278, 0.903], [-5.11, -8.942, 0.903], [-5.11, -6.387, 0.903], [-5.11, -3.832, 0.903], [-2.555, -3.832, 0.903], [-3.832, -3.832, 1.807], [-3.832, -1.278, 1.807], [-6.387, -8.942, 1.807], [-1.278, -3.832, 1.807], [-1.278, -1.278, 1.807], [-3.832, -8.942, 1.807], [-3.832, -6.387, 1.807], [-6.387, -6.387, 1.807], [-3.832, -2.555, 2.71], [-3.832, 0.0, 2.71], [-6.387, -7.665, 2.71], [-1.278, -2.555, 2.71], [-1.278, 0.0, 2.71], [-3.832, -7.665, 2.71], [-3.832, -5.11, 2.71], [-6.387, -5.11, 2.71], [-2.555, -5.115, 3.589], [-2.552, -2.557, 3.588], [-2.554, -0.003, 3.59], [-5.107, -5.116, 3.591], [-5.108, -2.555, 3.59], [-0.0, -0.001, 3.592], [-2.556, -7.672, 3.59], [-5.111, -7.676, 3.595], [-2.548, -3.838, 4.51], [-2.565, -8.944, 4.518], [-2.547, -1.279, 4.506], [-5.104, -3.838, 4.514], [-2.559, -6.395, 4.513], [-5.109, -1.278, 4.511], [-5.11, -6.395, 4.519], [-5.119, -8.951, 4.522], [-3.82, -3.831, 5.372], [-1.272, -3.841, 5.372], [-3.824, -1.262, 5.369], [-6.394, -6.413, 5.374], [-3.833, -6.409, 5.381], [-1.274, -1.267, 5.38], [-6.405, -8.949, 5.397], [-3.839, -8.947, 5.397], [-3.818, -2.548, 6.316], [-6.373, -5.128, 6.332], [-6.389, -10.22, 6.333], [-6.414, -7.668, 6.335], [-1.258, -2.58, 6.326], [-3.85, -7.666, 6.339], [-3.808, -5.099, 6.346], [-1.28, -0.004, 6.341], [-2.563, -0.043, 7.124], [-5.138, -7.636, 7.121], [-2.538, -2.687, 7.13], [-5.098, -4.996, 7.141], [-5.087, -2.348, 7.137], [-2.533, -5.334, 7.146], [-2.584, -7.695, 7.28], [-5.104, -0.012, 7.302], [-2.619, -8.923, 8.235], [-2.62, -6.28, 8.228], [-5.176, -1.426, 8.305], [-2.587, -3.132, 8.445], [-5.144, -4.571, 8.461], [-5.148, -7.507, 8.512], [-2.592, -0.135, 8.515], [-4.256, -3.081, 9.696], [-1.695, -4.558, 9.713], [-4.245, -6.05, 9.732], [-1.701, -1.608, 9.737], [-6.784, -7.497, 9.748], [-4.236, -0.154, 9.746], [-4.236, -8.934, 9.762], [-2.536, -6.012, 11.1], [-5.102, -4.552, 11.112], [-5.097, -1.63, 11.114], [-2.553, -3.098, 11.114], [-2.534, -8.928, 11.135], [-5.098, -7.475, 11.149], [-2.542, -0.17, 11.157], [-4.254, -3.096, 12.542], [-1.699, -4.554, 12.545], [-4.247, -6.007, 12.55], [-1.693, -1.638, 12.548], [-6.803, -7.468, 12.558], [-4.247, -0.174, 12.557], [-4.242, -8.93, 12.564], [-2.543, -8.927, 13.969], [-5.101, -7.464, 13.976], [-2.55, -6.008, 13.965], [-5.102, -1.637, 13.96], [-2.543, -0.173, 13.97], [-5.107, -4.554, 13.964], [-2.55, -3.098, 13.96], [-4.245, -0.172, 15.388], [-4.245, -8.925, 15.397], [-6.802, -7.464, 15.402], [-4.251, -3.098, 15.39], [-1.692, -1.637, 15.388], [-4.25, -6.008, 15.407], [-1.697, -4.555, 15.397], [-2.537, -8.922, 16.806], [-5.101, -7.458, 16.835], [-2.554, -6.009, 16.84], [-5.098, -1.636, 16.802], [-2.54, -0.169, 16.804], [-5.108, -4.557, 16.836], [-2.552, -3.1, 16.813]]}, "structure_relaxed_in_r2scan": {"lattice_angstrom": [[-5.11, 0.0, 0.0], [-2.555, -10.22, 0.0], [1.327, 3.692, 30.695]], "species": ["W", "W", "W", "W", "W", "W", "W", "C", "C", "C", "C", "C", "C", "C", "W", "W", "W", "W", "W", "W", "W", "C", "N", "N", "B", "N", "N", "N", "B", "B", "B", "B", "B", "B", "B", "B", "N", "N", "N", "N", "N", "N", "N", "N", "B", "B", "B", "B", "B", "B", "B", "B", "N", "N", "N", "N", "N", "N", "N", "N", "B", "B", "B", "B", "B", "B", "B", "B", "N", "N", "N", "N", "N", "N", "N", "N", "B", "B", "B", "B", "B", "B", "B", "B", "N", "N", "N", "N", "N", "N", "N", "N", "B", "B", "B", "B", "B", "B", "B", "B", "N", "N", "N", "N", "N", "N", "N", "N", "B", "B", "B", "B", "B", "B", "B", "B", "N", "N", "N", "N", "N", "N", "N", "N", "B", "B", "B", "B", "B", "B", "B", "B", "N", "N", "N", "N", "N", "N", "N", "N", "B", "B", "B", "B", "B", "B", "B", "B", "N", "N", "N", "N", "N", "N", "N", "N", "B", "B", "B", "B", "B", "B", "B", "B", "N", "N", "C", "N", "N", "N", "N", "W", "W", "W", "W", "W", "W", "W", "C", "C", "C", "C", "C", "C", "C", "W", "W", "W", "W", "W", "W", "W", "C", "C", "C", "C", "C", "C", "C", "W", "W", "W", "W", "W", "W", "W", "C", "C", "C", "C", "C", "C", "C"], "cartesian_positions_angstrom": [[-3.015, -5.396, -12.521], [-5.555, -3.927, -12.517], [-5.571, -6.853, -12.504], [-3.008, -2.464, -12.496], [-0.448, -1.004, -12.489], [-3.02, -8.319, -12.485], [-5.575, -9.767, -12.462], [-1.29, -2.472, -11.116], [-6.428, -5.367, -11.102], [-3.877, -6.875, -11.089], [-3.87, -3.927, -11.064], [-6.438, -8.31, -11.028], [-3.859, -0.987, -11.006], [-3.899, -9.775, -11.016], [-3.033, -5.474, -9.769], [-3.014, -2.461, -9.72], [-5.614, -3.899, -9.712], [-5.601, -6.81, -9.691], [-0.491, -1.045, -9.684], [-2.992, -8.321, -9.65], [-5.587, -9.714, -9.553], [-1.298, -2.509, -8.328], [-6.332, -5.245, -8.217], [-6.399, -8.007, -8.218], [-3.891, -6.92, -8.217], [-3.797, -9.977, -8.206], [-3.884, -2.6, -8.026], [-3.802, -5.368, -7.902], [-2.577, -2.569, -7.275], [-5.155, -2.561, -7.282], [-5.048, -10.175, -7.238], [-2.52, -7.679, -7.247], [-5.168, -7.631, -7.238], [-5.125, -5.154, -7.184], [-2.68, -10.179, -7.19], [-2.498, -5.156, -7.184], [-2.553, -1.249, -6.369], [-5.135, -1.245, -6.354], [-5.094, -8.924, -6.33], [-2.531, -3.851, -6.33], [-2.553, -8.936, -6.329], [-5.135, -3.846, -6.32], [-2.494, -6.422, -6.276], [-5.166, -6.404, -6.252], [-3.837, -1.257, -5.46], [-3.835, -3.84, -5.446], [-1.292, -1.269, -5.435], [-1.279, -3.84, -5.424], [-6.38, -8.934, -5.42], [-3.837, -8.931, -5.41], [-3.832, -6.406, -5.408], [-6.387, -6.402, -5.361], [-3.833, -2.548, -4.544], [-6.39, -10.216, -4.527], [-3.839, -10.215, -4.519], [-1.28, -2.55, -4.527], [-3.834, -5.116, -4.518], [-3.826, -7.669, -4.502], [-6.384, -7.679, -4.485], [-1.284, -5.109, -4.488], [-5.114, -10.221, -3.618], [-5.108, -7.67, -3.603], [-5.113, -5.107, -3.614], [-2.558, -10.22, -3.62], [-2.551, -7.671, -3.603], [-2.559, -5.106, -3.612], [-2.556, -2.551, -3.629], [-5.111, -2.551, -3.63], [-5.11, -8.942, -2.71], [-5.11, -6.387, -2.71], [-5.11, -3.832, -2.71], [-2.555, -8.942, -2.71], [-2.555, -6.387, -2.71], [-2.555, -3.832, -2.71], [-2.555, -1.278, -2.71], [-5.11, -1.278, -2.71], [-1.278, -1.278, -1.807], [-3.832, -8.942, -1.807], [-3.832, -6.387, -1.807], [-3.832, -1.278, -1.807], [-6.387, -8.942, -1.807], [-6.387, -6.387, -1.807], [-1.278, -3.832, -1.807], [-3.832, -3.832, -1.807], [-1.278, 0.0, -0.903], [-3.832, -7.665, -0.903], [-3.832, -5.11, -0.903], [-3.832, 0.0, -0.903], [-6.387, -7.665, -0.903], [-6.387, -5.11, -0.903], [-1.278, -2.555, -0.903], [-3.832, -2.555, -0.903], [-5.11, -2.555, 0.0], [0.0, 0.0, 0.0], [-2.555, -7.665, 0.0], [-2.555, -2.555, 0.0], [-2.555, 0.0, 0.0], [-5.11, -7.665, 0.0], [-5.11, -5.11, 0.0], [-2.555, -5.11, 0.0], [-5.11, -1.278, 0.903], [-2.555, -8.942, 0.903], [-2.555, -6.387, 0.903], [-2.555, -1.278, 0.903], [-5.11, -8.942, 0.903], [-5.11, -6.387, 0.903], [-5.11, -3.832, 0.903], [-2.555, -3.832, 0.903], [-3.832, -3.832, 1.807], [-3.832, -1.278, 1.807], [-6.387, -8.942, 1.807], [-1.278, -3.832, 1.807], [-1.278, -1.278, 1.807], [-3.832, -8.942, 1.807], [-3.832, -6.387, 1.807], [-6.387, -6.387, 1.807], [-3.832, -2.555, 2.71], [-3.832, 0.0, 2.71], [-6.387, -7.665, 2.71], [-1.278, -2.555, 2.71], [-1.278, 0.0, 2.71], [-3.832, -7.665, 2.71], [-3.832, -5.11, 2.71], [-6.387, -5.11, 2.71], [-2.556, -5.118, 3.594], [-2.554, -2.558, 3.607], [-2.553, 0.013, 3.617], [-5.109, -5.124, 3.607], [-5.109, -2.556, 3.609], [-0.001, 0.016, 3.616], [-2.557, -7.668, 3.603], [-5.111, -7.668, 3.614], [-2.55, -3.832, 4.5], [-2.561, -8.938, 4.535], [-2.551, -1.273, 4.526], [-5.108, -3.839, 4.509], [-2.559, -6.394, 4.48], [-5.108, -1.271, 4.524], [-5.112, -6.396, 4.515], [-5.114, -8.938, 4.54], [-3.825, -3.859, 5.395], [-1.274, -3.865, 5.398], [-3.829, -1.265, 5.409], [-6.419, -6.415, 5.389], [-3.811, -6.408, 5.39], [-1.271, -1.266, 5.415], [-6.395, -8.912, 5.45], [-3.839, -8.916, 5.453], [-3.813, -2.561, 6.325], [-6.422, -5.116, 6.285], [-6.393, -10.217, 6.354], [-6.42, -7.647, 6.346], [-1.256, -2.589, 6.334], [-3.823, -7.64, 6.34], [-3.807, -5.103, 6.295], [-1.281, -0.005, 6.369], [-2.562, -0.038, 7.143], [-5.121, -7.19, 7.169], [-2.531, -2.706, 7.141], [-5.122, -5.429, 7.132], [-5.082, -2.414, 7.166], [-2.556, -5.335, 7.095], [-2.571, -7.683, 7.282], [-5.11, -0.008, 7.348], [-2.612, -8.937, 8.248], [-2.602, -6.248, 8.229], [-5.161, -1.48, 8.327], [-2.585, -3.205, 8.435], [-5.127, -4.702, 8.473], [-5.107, -7.574, 8.596], [-2.594, -0.19, 8.519], [-4.259, -3.157, 9.683], [-1.666, -4.641, 9.726], [-4.243, -6.098, 9.769], [-1.688, -1.675, 9.722], [-6.77, -7.549, 9.771], [-4.234, -0.207, 9.762], [-4.238, -8.99, 9.765], [-2.522, -6.08, 11.112], [-5.102, -4.616, 11.108], [-5.1, -1.696, 11.098], [-2.544, -3.166, 11.094], [-2.536, -8.989, 11.14], [-5.094, -7.537, 11.154], [-2.539, -0.237, 11.135], [-4.248, -3.156, 12.535], [-1.692, -4.618, 12.543], [-4.239, -6.073, 12.564], [-1.692, -1.703, 12.542], [-6.797, -7.535, 12.565], [-4.244, -0.24, 12.555], [-4.24, -8.998, 12.57], [-2.539, -8.996, 13.967], [-5.096, -7.533, 13.966], [-2.542, -6.074, 13.965], [-5.096, -1.703, 13.949], [-2.541, -0.241, 13.957], [-5.1, -4.615, 13.954], [-2.546, -3.161, 13.948], [-4.241, -0.239, 15.369], [-4.241, -8.995, 15.379], [-6.798, -7.534, 15.383], [-4.244, -3.162, 15.367], [-1.688, -1.702, 15.365], [-4.244, -6.075, 15.387], [-1.69, -4.62, 15.376], [-2.536, -8.992, 16.79], [-5.094, -7.528, 16.803], [-2.548, -6.075, 16.806], [-5.095, -1.702, 16.779], [-2.536, -0.237, 16.78], [-5.098, -4.622, 16.805], [-2.541, -3.167, 16.786]]}}, {"contact_face": "(0001)", "contact_strains_percent": [5.3, 1.3], "area_angstrom2": 39.2, "formula": "C22B54N54W25", "electron_barrier_eV": 1.7, "hole_barrier_eV": 4.08, "interface_energy_J_per_m2": 4.55, "rough_electron_barriers_at_the_semiconductors_upper_and_lower_faces_from_the_field_in_its_middle_eV": [0.69, 2.72], "k_mesh": [6, 4, 1], "largest_force_eV_per_angstrom": 0.276, "relaxation_settled": true, "thickest_mixed_layer_angstrom": 0.2, "contact_atoms": 47, "contact_atoms_over_3.6_angstrom_from_the_semiconductors": 29, "structure_from_the_learned_potential": {"lattice_angstrom": [[-5.11, 0.0, 0.0], [-2.555, -7.665, 0.0], [1.861, 2.041, 30.381]], "species": ["W", "W", "W", "W", "W", "C", "C", "C", "C", "C", "W", "W", "W", "W", "W", "N", "N", "N", "B", "B", "B", "B", "B", "B", "N", "N", "N", "N", "N", "N", "B", "B", "B", "B", "B", "B", "N", "N", "N", "N", "N", "N", "B", "B", "B", "B", "B", "B", "N", "N", "N", "N", "N", "N", "B", "B", "B", "B", "B", "B", "N", "N", "N", "N", "N", "N", "B", "B", "B", "B", "B", "B", "N", "N", "N", "N", "N", "N", "B", "B", "B", "B", "B", "B", "N", "N", "N", "N", "N", "N", "B", "B", "B", "B", "B", "B", "N", "N", "N", "N", "N", "N", "B", "B", "B", "B", "B", "B", "N", "N", "N", "N", "N", "N", "B", "B", "B", "B", "B", "B", "C", "C", "N", "N", "N", "W", "W", "W", "W", "W", "C", "C", "C", "C", "C", "W", "W", "W", "W", "W", "C", "C", "C", "C", "C", "W", "W", "W", "W", "W", "C", "C", "C", "C", "C"], "cartesian_positions_angstrom": [[-3.63, -4.096, -12.236], [-3.63, -1.011, -12.235], [-1.072, -2.554, -12.235], [-3.639, -7.156, -12.216], [-6.194, -5.616, -12.216], [-4.459, -2.553, -10.902], [-4.493, -5.625, -10.851], [-7.048, -7.142, -10.849], [-1.909, -1.015, -10.812], [-1.911, -4.088, -10.812], [-3.611, -1.064, -9.49], [-3.613, -4.043, -9.49], [-1.109, -2.552, -9.424], [-3.726, -7.144, -9.329], [-6.283, -5.625, -9.326], [-4.438, -2.555, -8.342], [-7.013, -7.354, -8.3], [-4.461, -5.42, -8.293], [-2.153, -2.554, -7.232], [-2.188, 0.0, -7.167], [-2.189, -5.102, -7.17], [-5.295, -2.555, -7.162], [-2.736, -7.58, -7.132], [-5.296, -5.19, -7.126], [-2.507, -1.286, -6.403], [-2.508, -3.819, -6.405], [-5.138, -1.248, -6.306], [-5.134, -3.861, -6.303], [-2.594, -6.318, -6.279], [-5.145, -6.448, -6.279], [-3.815, -3.831, -5.455], [-3.819, -1.278, -5.45], [-6.395, -6.42, -5.366], [-3.845, -6.344, -5.369], [-1.26, -1.267, -5.375], [-6.371, -3.844, -5.377], [-3.821, -2.556, -4.551], [-3.836, -5.085, -4.509], [-3.837, -0.021, -4.506], [-6.386, -5.112, -4.496], [-1.279, -2.553, -4.506], [-3.837, -7.657, -4.5], [-5.107, -5.093, -3.602], [-5.1, -2.558, -3.603], [-2.553, -5.104, -3.604], [-2.56, -2.555, -3.603], [-2.559, -0.006, -3.599], [0.001, -0.01, -3.6], [-5.11, -3.832, -2.71], [-5.11, -1.278, -2.71], [-2.555, -3.832, -2.71], [-2.555, -1.278, -2.71], [-5.11, -6.387, -2.71], [-2.555, -6.387, -2.71], [-3.832, -6.387, -1.807], [-3.832, -3.832, -1.807], [-6.387, -6.387, -1.807], [-1.278, -3.832, -1.807], [-1.278, -1.278, -1.807], [-3.832, -1.278, -1.807], [-3.832, -5.11, -0.903], [-3.832, -2.555, -0.903], [-6.387, -5.11, -0.903], [-1.278, -2.555, -0.903], [-1.278, 0.0, -0.903], [-3.832, 0.0, -0.903], [0.0, 0.0, 0.0], [-2.555, -5.11, 0.0], [-2.555, 0.0, 0.0], [-5.11, -5.11, 0.0], [-5.11, -2.555, 0.0], [-2.555, -2.555, 0.0], [-2.555, -6.387, 0.903], [-2.555, -3.832, 0.903], [-5.11, -6.387, 0.903], [-5.11, -3.832, 0.903], [-5.11, -1.278, 0.903], [-2.555, -1.278, 0.903], [-3.832, -1.278, 1.807], [-6.387, -6.387, 1.807], [-1.278, -1.278, 1.807], [-3.832, -6.387, 1.807], [-3.832, -3.832, 1.807], [-1.278, -3.832, 1.807], [-3.832, 0.0, 2.71], [-6.387, -5.11, 2.71], [-1.278, 0.0, 2.71], [-3.832, -5.11, 2.71], [-3.832, -2.555, 2.71], [-1.278, -2.555, 2.71], [-2.556, -2.56, 3.592], [-2.551, 0.0, 3.594], [-5.107, -2.557, 3.591], [-0.003, 0.002, 3.594], [-2.555, -5.111, 3.594], [-5.109, -5.118, 3.585], [-2.552, -1.282, 4.52], [-5.111, -1.28, 4.518], [-2.56, -3.837, 4.518], [-5.11, -3.842, 4.515], [-5.108, -6.386, 4.512], [-2.566, -6.387, 4.512], [-3.831, -1.277, 5.381], [-1.275, -1.289, 5.383], [-6.391, -3.852, 5.38], [-6.392, -6.372, 5.376], [-3.834, -3.847, 5.39], [-3.837, -6.379, 5.389], [-6.39, -7.656, 6.325], [-1.279, -2.574, 6.326], [-6.402, -5.107, 6.339], [-3.831, -2.541, 6.341], [-1.276, -0.027, 6.343], [-3.837, -5.111, 6.359], [-5.129, -5.108, 7.135], [-5.116, -2.434, 7.142], [-2.564, -0.131, 7.143], [-2.551, -2.788, 7.15], [-2.551, -7.435, 7.148], [-2.55, -5.11, 7.315], [-2.652, -3.704, 8.33], [-2.654, -6.522, 8.329], [-5.182, -2.03, 8.47], [-2.621, -0.533, 8.474], [-5.178, -5.113, 8.528], [-1.763, -2.059, 9.704], [-4.318, -0.508, 9.702], [-1.758, -5.116, 9.721], [-4.321, -6.638, 9.741], [-4.32, -3.593, 9.742], [-2.623, -0.522, 11.111], [-5.177, -2.038, 11.112], [-2.615, -6.65, 11.114], [-2.615, -3.576, 11.115], [-5.169, -5.113, 11.14], [-4.332, -0.514, 12.513], [-1.777, -2.048, 12.514], [-4.328, -6.648, 12.52], [-4.328, -3.578, 12.521], [-1.775, -5.113, 12.524], [-5.177, -2.045, 13.919], [-2.622, -0.513, 13.917], [-2.621, -6.645, 13.922], [-5.175, -5.111, 13.926], [-2.622, -3.577, 13.922], [-4.33, -3.579, 15.337], [-1.774, -2.047, 15.33], [-4.33, -0.514, 15.33], [-4.328, -6.644, 15.333], [-1.774, -5.112, 15.337], [-5.174, -2.045, 16.743], [-2.62, -0.511, 16.729], [-2.618, -6.643, 16.744], [-5.178, -5.108, 16.746], [-2.623, -3.58, 16.744]]}, "structure_relaxed_in_r2scan": {"lattice_angstrom": [[-5.11, 0.0, 0.0], [-2.555, -7.665, 0.0], [1.869, 2.043, 30.36]], "species": ["W", "W", "W", "W", "W", "C", "C", "C", "C", "C", "W", "W", "W", "W", "W", "N", "N", "N", "B", "B", "B", "B", "B", "B", "N", "N", "N", "N", "N", "N", "B", "B", "B", "B", "B", "B", "N", "N", "N", "N", "N", "N", "B", "B", "B", "B", "B", "B", "N", "N", "N", "N", "N", "N", "B", "B", "B", "B", "B", "B", "N", "N", "N", "N", "N", "N", "B", "B", "B", "B", "B", "B", "N", "N", "N", "N", "N", "N", "B", "B", "B", "B", "B", "B", "N", "N", "N", "N", "N", "N", "B", "B", "B", "B", "B", "B", "N", "N", "N", "N", "N", "N", "B", "B", "B", "B", "B", "B", "N", "N", "N", "N", "N", "N", "B", "B", "B", "B", "B", "B", "C", "C", "N", "N", "N", "W", "W", "W", "W", "W", "C", "C", "C", "C", "C", "W", "W", "W", "W", "W", "C", "C", "C", "C", "C", "W", "W", "W", "W", "W", "C", "C", "C", "C", "C"], "cartesian_positions_angstrom": [[-3.612, -4.093, -12.258], [-3.611, -1.017, -12.257], [-1.062, -2.553, -12.244], [-3.623, -7.156, -12.233], [-6.177, -5.616, -12.234], [-4.462, -2.552, -10.898], [-4.474, -5.621, -10.858], [-7.025, -7.15, -10.856], [-1.891, -1.012, -10.786], [-1.89, -4.095, -10.79], [-3.614, -1.082, -9.513], [-3.612, -4.034, -9.512], [-1.108, -2.556, -9.417], [-3.653, -7.11, -9.383], [-6.21, -5.658, -9.382], [-4.395, -2.557, -8.297], [-6.991, -7.371, -8.303], [-4.433, -5.404, -8.3], [-2.241, -2.555, -7.296], [-2.225, -0.027, -7.22], [-2.226, -5.079, -7.221], [-5.246, -2.56, -7.163], [-2.715, -7.582, -7.145], [-5.271, -5.192, -7.146], [-2.508, -1.292, -6.377], [-2.508, -3.818, -6.373], [-5.133, -1.257, -6.303], [-5.134, -3.857, -6.295], [-2.589, -6.323, -6.291], [-5.145, -6.448, -6.288], [-3.82, -3.827, -5.463], [-3.821, -1.274, -5.469], [-6.403, -6.425, -5.403], [-3.846, -6.354, -5.404], [-1.267, -1.273, -5.394], [-6.378, -3.838, -5.388], [-3.819, -2.548, -4.543], [-3.84, -5.093, -4.515], [-3.84, -0.017, -4.51], [-6.391, -5.12, -4.5], [-1.274, -2.554, -4.5], [-3.837, -7.659, -4.501], [-5.112, -5.104, -3.615], [-5.101, -2.555, -3.623], [-2.56, -5.11, -3.618], [-2.556, -2.555, -3.622], [-2.559, -0.0, -3.616], [-0.003, -0.006, -3.614], [-5.11, -3.832, -2.71], [-5.11, -1.278, -2.71], [-2.555, -3.832, -2.71], [-2.555, -1.278, -2.71], [-5.11, -6.387, -2.71], [-2.555, -6.387, -2.71], [-3.832, -6.387, -1.807], [-3.832, -3.832, -1.807], [-6.387, -6.387, -1.807], [-1.278, -3.832, -1.807], [-1.278, -1.278, -1.807], [-3.832, -1.278, -1.807], [-3.832, -5.11, -0.903], [-3.832, -2.555, -0.903], [-6.387, -5.11, -0.903], [-1.278, -2.555, -0.903], [-1.278, 0.0, -0.903], [-3.832, 0.0, -0.903], [0.0, 0.0, 0.0], [-2.555, -5.11, 0.0], [-2.555, 0.0, 0.0], [-5.11, -5.11, 0.0], [-5.11, -2.555, 0.0], [-2.555, -2.555, 0.0], [-2.555, -6.387, 0.903], [-2.555, -3.832, 0.903], [-5.11, -6.387, 0.903], [-5.11, -3.832, 0.903], [-5.11, -1.278, 0.903], [-2.555, -1.278, 0.903], [-3.832, -1.278, 1.807], [-6.387, -6.387, 1.807], [-1.278, -1.278, 1.807], [-3.832, -6.387, 1.807], [-3.832, -3.832, 1.807], [-1.278, -3.832, 1.807], [-3.832, 0.0, 2.71], [-6.387, -5.11, 2.71], [-1.278, 0.0, 2.71], [-3.832, -5.11, 2.71], [-3.832, -2.555, 2.71], [-1.278, -2.555, 2.71], [-2.556, -2.558, 3.606], [-2.554, 0.009, 3.605], [-5.109, -2.559, 3.606], [-0.001, 0.004, 3.606], [-2.558, -5.118, 3.605], [-5.107, -5.116, 3.603], [-2.554, -1.272, 4.509], [-5.109, -1.278, 4.511], [-2.554, -3.84, 4.512], [-5.103, -3.841, 4.513], [-5.11, -6.384, 4.524], [-2.561, -6.388, 4.524], [-3.83, -1.273, 5.401], [-1.276, -1.286, 5.401], [-6.386, -3.845, 5.403], [-6.392, -6.374, 5.412], [-3.828, -3.84, 5.415], [-3.835, -6.377, 5.427], [-6.387, -7.654, 6.318], [-1.276, -2.571, 6.318], [-6.392, -5.105, 6.328], [-3.826, -2.531, 6.336], [-1.27, -0.029, 6.338], [-3.835, -5.104, 6.344], [-5.118, -5.108, 7.142], [-5.112, -2.469, 7.154], [-2.557, -0.089, 7.153], [-2.546, -2.748, 7.176], [-2.546, -7.468, 7.176], [-2.549, -5.109, 7.353], [-2.627, -3.7, 8.328], [-2.627, -6.518, 8.328], [-5.18, -2.041, 8.471], [-2.626, -0.509, 8.472], [-5.174, -5.115, 8.528], [-1.75, -2.055, 9.701], [-4.306, -0.496, 9.7], [-1.735, -5.109, 9.725], [-4.292, -6.63, 9.723], [-4.294, -3.588, 9.722], [-2.598, -0.518, 11.082], [-5.153, -2.034, 11.082], [-2.6, -6.641, 11.089], [-2.601, -3.573, 11.086], [-5.136, -5.108, 11.108], [-4.311, -0.509, 12.503], [-1.757, -2.045, 12.503], [-4.308, -6.647, 12.512], [-4.308, -3.572, 12.513], [-1.752, -5.109, 12.514], [-5.154, -2.041, 13.9], [-2.601, -0.511, 13.898], [-2.595, -6.644, 13.903], [-5.152, -5.107, 13.906], [-2.597, -3.574, 13.904], [-4.306, -3.578, 15.315], [-1.751, -2.045, 15.308], [-4.306, -0.512, 15.308], [-4.306, -6.644, 15.31], [-1.75, -5.11, 15.315], [-5.142, -2.042, 16.711], [-2.599, -0.512, 16.708], [-2.587, -6.642, 16.712], [-5.15, -5.105, 16.716], [-2.595, -3.582, 16.716]]}}], "notes_on_the_results": {"notes": ["the search could add or remove atoms at the chemical potentials given, as if from a reservoir, and the interface energy includes what that gained; had the two crystals been their only source, with pure elements left over, the same cells would give 4.71 J/m², or less if those elements reacted in turn"]}, "run_times": ["structure search with the learned potential PET-MAD, 7 runs (130 to 213 atoms): 578 to 1,844 s each on 16 vCPUs (AMD EPYC, Intel Xeon).", "r²SCAN relaxation in our DFT code, 2 runs (155 to 213 atoms): 237 to 634 s each on 16 vCPUs (AMD EPYC).", "r²SCAN single point in our DFT code (213 atoms): 512 s on 16 vCPUs (AMD EPYC).", "r²SCAN single point in our DFT code (155 atoms): 74 s on 16 vCPUs (AMD EPYC)."]}